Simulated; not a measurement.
{"formula": "V5Mo", "space_group": "Cmmm", "property": "Bader charges", "method": {"name": "r²SCAN, with Bader's analysis of the density", "program": "our DFT code", "known_error": "In our tests on over 100 crystals, our DFT code's and VASP's mean charges of an element differed by 0.01 e in the median, and by about 0.3 e at most, in perchlorates, where our DFT code's match a calculation with all the electrons."}, "notes": ["Sites are numbered by element in the order of the structure's list, and are given only where an element's atoms differ by 0.05 e or more.", "A Bader charge is not an oxidation state: in a salt it's usually smaller, and in an alloy it also counts how the atoms share the space.", "Our own script averages the atoms' charges, and gives any maximum of the density on a bond between two like atoms of a non-metal or metalloid to those atoms.", "Electrons between the atoms, as in an electride, count as an atom's unless the density has a maximum there."], "caution": "The crystal's structure or ground state is in some doubt; see the notes after the results.", "values": {"mean_charges_e": {"V": 0.2, "Mo": -0.98}, "charges_of_unlike_sites_e": {"V1": 0.38, "V2": 0.19, "V3": 0.11}, "mean_basin_volumes_Å3": {"V": 12.7, "Mo": 18.8}}, "structure": {"cell": {"a": 4.25, "b": 12.815, "c": 3.018}, "sites": [["V", "2a", 0, 0, 0], ["V", "4i", 0, 0.3331, 0], ["V", "4j", 0, 0.1714, 0.5], ["Mo", "2c", 0.5, 0, 0.5]], "relaxed_in": "r²SCAN", "starting_structure": "a calculated one from the Alexandria database"}, "ground_state": {"method": "r²SCAN", "program": "our DFT code", "energy_above_hull_meV_per_atom": 12, "magnetic_order": "antiferromagnetic", "kind_of_order_is_decided_in_this_method": false}, "notes_on_the_results": {"notes": ["The remaining notes are on the crystal's structure and ground state.", "Another structure of this formula, one built by analogy with a form of VW₄Mo, in space group P-3m1, lies 9 meV per atom below the crystal.", "The magnetic order is undecided, since the lowest states are too close to rank with confidence. Only some starts reach its moments, and DFT often gives such a metal moments that the real one lacks, so this one's may not be real."]}, "run_times": {"this_property": ["Our DFT code, r²SCAN single point with Bader charges (12 atoms, 540 k-points, spin-polarised): 64 s on 16 vCPUs (AMD EPYC)."]}}